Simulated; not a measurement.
{"formula": "BaDyFe4O7", "space_group": "P1", "property": "refractive index and optical absorption", "method": {"name": "r²SCAN+U by independent particles, moved to HSE06's gap, without excitons, local fields, phonons or spin–orbit coupling", "program": "our DFT code", "known_error": "We have no test on magnets or with 4f electrons held in the core, and in our tests on 54 other crystals with direct gaps over 1.2 eV, it missed the refractive index measured below the gap by 3% on average."}, "notes": ["In a magnet one shift for all transitions is crude, and those within an ion's own shell, which colour many such crystals, are missing. The 4f electrons of Dy are held in the core, so every transition from or to them is missing, and the real crystal can absorb light below these onsets.", "The onsets share the error of HSE06's gap. In our tests on 44 magnetic insulators of 3d metals, HSE06 missed the measured gap, mostly an edge of absorption, by 0.7 eV on average, and was usually too wide.", "Coordinates of k are in the reciprocal axes of the conventional cell.", "The remaining notes are on the crystal's structure and ground state.", "Dy is calculated as trivalent, with its 4f electrons held in the core, so their moment and levels are left out. Its PAW file is pslibrary's, regenerated with an added f projector that was set by agreement with VASP.", "In our tests on oxides, the gap in r²SCAN with a U missed measured ones by 0.5 eV on average, and was about as often too wide as too narrow.", "r²SCAN+U can choose the wrong magnetic order, or give one to a crystal that really has none.", "With a U, an order of the d orbitals can distort a crystal far more than it really does."], "caution": "The crystal's structure or ground state is in some doubt; see the notes after the results.", "values": {"refractive_index_at_long_wavelengths": 2.07, "electronic_permittivity": 4.29, "refractive_index_at_589_nm": 2.27, "refractive_index_at_589_nm_by_polarisation": {"at 31° from c": 2.14, "at 50° from b": 2.15, "along a": 2.5}, "birefringence_at_long_wavelengths": 0.087, "birefringence_at_589_nm": 0.366, "abbe_number": null, "onset_of_direct_absorption_at_1_per_μm_eV": 2.23, "onset_above_band_gap_eV": 0.28, "onset_of_direct_absorption_at_10_per_μm_eV": 2.31, "direct_absorption_at_589_nm_per_μm": 0, "efficiency_of_an_ideal_solar_cell_0.5_μm_thick_by_direct_absorption_percent": 13.8}, "structure": {"cell": {"a": 6.166, "b": 6.319, "c": 6.326, "alpha": 118.41, "beta": 118.28, "gamma": 91.64}, "sites": [["Ba", "1a", 0, 0, 0], ["Dy", "1a", 0.2619, 0.759, 0.4994], ["Fe", "1a", 0.1282, 0.3603, 0.7472], ["Fe", "1a", 0.6144, 0.8694, 0.2494], ["Fe", "1a", 0.6202, 0.3909, 0.7], ["Fe", "1a", 0.6507, 0.3621, 0.2404], ["O", "1a", 0.0023, 0.0027, 0.5671], ["O", "1a", 0.0175, 0.5271, 0.0004], ["O", "1a", 0.0407, 0.4389, 0.4701], ["O", "1a", 0.4431, 0.0303, 0.4478], ["O", "1a", 0.5023, 0.4904, 0.981], ["O", "1a", 0.5359, 0.9899, 0.9817], ["O", "1a", 0.5822, 0.5855, 0.53]], "relaxed_in": "r²SCAN+U (U = 2.5 eV on Fe)", "starting_structure": "a calculated one from the Materials Project"}, "ground_state": {"method": "r²SCAN+U", "program": "our DFT code", "energy_above_hull_meV_per_atom": 50, "magnetic_order_without_4f_moments": "ferrimagnetic", "kind_of_order_is_decided_in_this_method": false}, "notes_on_the_results": {"notes": ["Every transition is moved up by 0.53 eV, which makes the least direct gap 2.23 eV, as in HSE06. The band gap in HSE06 is 1.95 eV, and without a phonon or the flip of a spin nothing is absorbed between the two.", "The transition across r²SCAN+U's least direct gap, at a point near k = (0.14, 0, −0.14), is weak: its Kane energy 2|p|²/m is 0.05 eV, as a mean over polarisations. The first transition at that point whose mean Kane energy is 1 eV or more lies 2.01 eV higher. But absorption is strong just above that gap, so the transition across the least direct gap doesn't describe the edge.", "The polarisations' onsets lie close together: their spread, from where one reaches 1 per μm to where all do, is 0.03 eV.", "Up to 9 eV, the mean ε₂, smoothed by 0.1 eV, has peaks of 1.4 at 2.5 eV and 4.1 at 8.6 eV.", "The mean index doesn't rise from 656 nm to 486, where it is 2.19 and 1.99, so it has no Abbe number.", "Sunlight (AM1.5G) offers 15.8 mA/cm² above the band gap of 1.95 eV, of which a film 500 nm thick on a mirror, with no reflection at its front, absorbs 9.2 by direct transitions. With only the radiative loss of a perfect absorber with that gap, a film's efficiency would be 13.8%.", "The remaining notes are on the crystal's structure and ground state.", "The crystal's relaxation began in space group I-4 with 13 atoms in the primitive cell, and didn't keep that symmetry.", "Another structure of this formula, one from the Materials Project in space group P2_1, lies 5 meV per atom below the crystal.", "The lowest calculated mixture of competing phases rests on the fitted energy of Fe, with which that metal's compounds are usually off by 0.1 eV for each of its atoms, and seldom by over 0.3. Alloys and other metal-rich compounds of Fe are left out in r²SCAN+U, and one of them might lower the mixture.", "The magnetic order is undecided, since the lowest states are too close to rank with confidence."]}, "run_times": {"this_property": ["Our DFT code, HSE06 single point with band energies (13 atoms, 48 k-points, bands at 7 k-points, spin-polarised): 15 min on 16 vCPUs (AMD EPYC).", "Our DFT code, r²SCAN+U single point with independent-particle optics (13 atoms, 6×6×6 k-mesh, 134 bands, k·p interpolation between the k-points, spin-polarised): 2.3 min on 16 vCPUs (AMD EPYC).", "Our DFT code, r²SCAN+U single point with independent-particle optics (13 atoms, 6×6×6 k-mesh, 1 k-point for the optics, 49 empty bands, spin-polarised): 2.6 min on 16 vCPUs (AMD EPYC).", "Together these used 5.3 vCPU-hours."]}}